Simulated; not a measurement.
{"formula": "Ca3Ga2Ge3O12", "space_group": "Ia-3d", "property": "electronic permittivity and Born charges", "method": {"name": "HSE06 perturbation theory, with the ions held, on the structure from r²SCAN", "program": "dft", "known_error": "In our tests of HSE06 on 19 crystals without moments, the electronic permittivity was typically 2% from the measured one, and at worst 35% too low."}, "notes": ["The indices and the reflectance, at normal incidence, hold well below the gap and above the vibrations, and the polarisability is by Clausius and Mossotti's relation.", "Tensors have x along a and y in the plane of a and b, and a Born tensor is that of the atom at its site's listed position, with a row for each direction of the field.", "The structure's stability wasn't tested in HSE06.", "The remaining notes are on the crystal's structure and ground state.", "The gap in r²SCAN is typically 20 to 30% too narrow, by our tests."], "values": {"electronic_permittivity": 3.35, "refractive_index": 1.83, "principal_refractive_indices": [1.83, 1.83, 1.83], "birefringence": 0.0, "reflectance_below_the_gap": 0.086, "electronic_polarisability_Å3_per_formula_unit": 24.1, "electronic_permittivity_tensor": [[3.35, 0, 0], [0, 3.35, 0], [0, 0, 3.35]], "born_charges_e": [{"site": "Ca", "mean": 2.42, "tensor": [[2.63, 0, 0], [0, 2.32, 0.22], [0, 0.22, 2.32]]}, {"site": "Ga", "mean": 3.51, "tensor": [[3.51, -0.37, -0.12], [-0.12, 3.51, -0.37], [-0.37, -0.12, 3.51]]}, {"site": "Ge", "mean": 3.23, "tensor": [[3.42, 0, 0], [0, 3.14, -0.24], [0, 0.24, 3.14]]}, {"site": "O", "mean": -2.0, "tensor": [[-1.93, 0.06, -0.36], [0.12, -1.67, 0.09], [-0.48, 0.15, -2.4]]}]}, "structure": {"cell": {"a": 12.254}, "sites": [["Ca", "24c", 0.125, 0, 0.25], ["Ga", "16a", 0, 0, 0], ["Ge", "24d", 0.375, 0, 0.25], ["O", "96h", 0.0335, 0.0503, 0.6507]], "relaxed_in": "r²SCAN", "starting_structure": "a measured one from the Crystallography Open Database"}, "measured": ["The measured refractive index is 1.814, for visible light, by grain immersion, on a powder (Swanson et al., NBS Circular 539, 1960).", "An index that is measured with visible or near-infrared light lies above its long-wavelength limit, and the more so the nearer the light is to the gap."], "ground_state": {"method": "r²SCAN", "program": "dft", "energy_above_hull_meV_per_atom": 0, "magnetic_order": "none"}, "run_times": {"this_property": ["HSE06 single point (80 atoms, 2×2×2 k-mesh): 69 s on 16 vCPUs (Intel Xeon).", "HSE06 DFPT permittivity and Born charges with their ground state (80 atoms, 2×2×2 k-mesh, further k-points of its own for the field's response): 4.8 min on 32 vCPUs (Intel Xeon).", "Together these used 2.9 vCPU-hours."]}}